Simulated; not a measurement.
{"formula": "LaAu10Zn2", "space_group": "Fmmm", "property": "Bader charges", "method": {"name": "r²SCAN, with Bader's analysis of the density", "program": "our DFT code", "known_error": "In our tests on over 100 crystals, our DFT code's and VASP's mean charges of an element differed by 0.01 e in the median, and by about 0.3 e at most, in perchlorates, where our DFT code's match a calculation with all the electrons."}, "notes": ["Sites are numbered by element in the order of the structure's list, and are given only where an element's atoms differ by 0.05 e or more.", "A Bader charge is not an oxidation state: in a salt it's usually smaller, and in an alloy it also counts how the atoms share the space.", "Our own script averages the atoms' charges, and gives any maximum of the density on a bond between two like atoms of a non-metal or metalloid to those atoms.", "Electrons between the atoms, as in an electride, count as an atom's unless the density has a maximum there.", "The values leave out spin–orbit coupling."], "values": {"mean_charges_e": {"La": 1.81, "Au": -0.3, "Zn": 0.6}, "charges_of_unlike_sites_e": {"Au1": -0.17, "Au2": -0.35, "Au3": -0.32}, "mean_basin_volumes_Å3": {"La": 20.8, "Au": 19.9, "Zn": 11.3}}, "structure": {"cell": {"a": 5.489, "b": 13.005, "c": 13.58}, "sites": [["La", "4a", 0, 0, 0], ["Au", "8e", 0.25, 0.25, 0], ["Au", "16m", 0, 0.1068, 0.3857], ["Au", "16m", 0, 0.1639, 0.1754], ["Zn", "8d", 0.25, 0, 0.25]], "relaxed_in": "r²SCAN", "starting_structure": "a calculated one from the Alexandria database"}, "ground_state": {"method": "r²SCAN", "program": "our DFT code", "energy_above_hull_meV_per_atom": 21, "magnetic_order": "none"}, "run_times": {"this_property": ["Our DFT code, r²SCAN single point with Bader charges (13 atoms, 384 k-points): 18 s on 16 vCPUs (AMD EPYC)."]}}